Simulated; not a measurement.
{"formula": "KZnAs", "space_group": "P6_3/mmc", "property": "electronic permittivity and Born charges", "method": {"name": "HSE06 perturbation theory, with the ions held, on the structure from r²SCAN+rVV10", "program": "dft", "known_error": "In our tests of HSE06 on 19 crystals without moments, the electronic permittivity was typically 2% from the measured one, and at worst 35% too low."}, "notes": ["The indices and the reflectance, at normal incidence, hold well below the gap and above the vibrations, and the polarisability is by Clausius and Mossotti's relation. A single permittivity is a mean over directions, and the single index and the reflectance follow from the mean electronic permittivity. The principal indices are listed lowest first, and the birefringence is their spread.", "Tensors have x along a and y in the plane of a and b, and a Born tensor is that of the atom at its site's listed position, with a row for each direction of the field.", "The structure's stability wasn't tested in HSE06."], "caution": "Some of these results are doubtful; see the notes after them.", "structure": {"cell": {"a": 4.196, "c": 10.109}, "sites": [["K", "2a", 0, 0, 0], ["Zn", "2c", "1/3", "2/3", 0.25], ["As", "2d", "1/3", "2/3", 0.75]], "relaxed_in": "r²SCAN+rVV10", "starting_structure": "a measured one from the Crystallography Open Database"}, "values": {"electronic_permittivity": 7.51, "refractive_index": 2.74, "principal_refractive_indices": [2.084, 3.016, 3.016], "birefringence": 0.932, "reflectance_below_the_gap": 0.217, "electronic_polarisability_Å3_per_formula_unit": 12.6, "electronic_permittivity_tensor": [[9.1, 0, 0], [0, 9.1, 0], [0, 0, 4.34]], "born_charges_e": [{"site": "K", "mean": 1.08, "tensor": [[0.94, 0, 0], [0, 0.94, 0], [0, 0, 1.36]]}, {"site": "Zn", "mean": 1.5, "tensor": [[2.27, 0, 0], [0, 2.27, 0], [0, 0, -0.02]]}, {"site": "As", "mean": -2.59, "tensor": [[-3.21, 0, 0], [0, -3.21, 0], [0, 0, -1.34]]}]}, "ground_state": {"method": "r²SCAN+rVV10", "program": "dft", "energy_above_hull_meV_per_atom": 0, "magnetic_order": "none"}, "notes_on_the_results": {"notes": ["Those differ slightly, which adds to the error of any difference between the runs, and can by itself fail a check.", "The field's first k-mesh was too coarse, so HSE06's response is from a finer one.", "Where the gap without exact exchange is narrow or closed, as it is here, HSE06's electronic permittivity can be far off.", "The remaining notes are on the crystal's structure and ground state.", "At its size, the gap in r²SCAN+rVV10 is typically 20 to 40% too narrow, by our tests, and can be under half the real one."]}, "run_times": {"this_property": ["HSE06 single point (6 atoms, 81 k-points): 11 s on 16 vCPUs (AMD EPYC).", "HSE06 DFPT permittivity and Born charges with their ground state (6 atoms, 81 k-points): 5.0 min on 16 vCPUs (AMD EPYC).", "HSE06 DFPT permittivity and Born charges with their ground state (6 atoms, 324 k-points, 2,400-point k-mesh for the field's response in a reduced basis, 6,272-point k-mesh for the sum of the electric susceptibility, 18-point k-mesh for the exact exchange in that response): 13 min on 32 vCPUs (AMD EPYC).", "r²SCAN DFPT permittivity and Born charges with their ground state (6 atoms, 81 k-points): 46 s on 4 vCPUs (AMD EPYC).", "r²SCAN DFPT permittivity and Born charges with their ground state (6 atoms, 192 k-points, 500-point k-mesh for the density and further k-points of its own for the field's response): 2.4 min on 4 vCPUs (AMD EPYC).", "Together these used 8.3 vCPU-hours."]}}